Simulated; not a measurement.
{"formula": "Ca2AuGa7", "space_group": "P4mm", "property": "orbital make-up of the electronic states", "method": {"name": "r²SCAN, with Löwdin's projections of the states", "program": "our DFT code", "known_error": "In our tests on 61 crystals, our DFT code and VASP agreed within 0.05 eV on a centre and 1 point on a share nine times in ten, but another choice of orbitals often changes a share by 10 to 60% of itself, and typically moves a centre by 0.1 eV, or by 0.3 for an early metal's d and 0.7 for a metal's p."}, "notes": ["Our DFT code projects the states on free atoms' orbitals, made orthogonal by Löwdin's method, and our own script averages over energy, so counts and shares are approximate.", "A shell's centre is the mean energy of the middle 80% of its filled states, over all its element's atoms, and its marks are the means around their 10% and 90% points. Its count includes its share of the bonds, so a formally empty shell has one too.", "Energies are from the Fermi level, and states are counted down to −12 eV, or −17 for Ga 4s and Ga 4p. A shell may have gaps between its marks, so its centre is a mean and needn't be a level. Weight in a distant band can pull a mark far out, and the centre too.", "Densities of states are of both spins, and are converged to about 5%, except beside narrow peaks and in dips. Those at the Fermi level are averaged over about 0.1 eV, so beside a steep edge they take in its tail.", "The rest of the states lies in shells that aren't named, such as most elements' outer s, or in no orbital, as between the atoms. Most metals' empty p shells aren't projected on, so their neighbours' counts and shares take in part of that weight.", "The empty d shell of Ca is projected on for the shares, and not for the counts.", "The d shell of Ca is wide enough to take in part of the neighbours' states, so its weight at the Fermi level can be too high.", "These states are calculated without spin–orbit coupling, which would split Au 5d."], "caution": "The crystal's structure or ground state is in some doubt; see the notes after the results.", "values": {"filled_shells": {"Au 5d": {"electrons_per_atom": 9.6, "centre_eV": -5.38, "lower_mark_eV": -6.4, "upper_mark_eV": -4.0}, "Ga 4s": {"electrons_per_atom": 1.1, "centre_eV": -6.67, "lower_mark_eV": -10.3, "upper_mark_eV": -2.0}, "Ga 4p": {"electrons_per_atom": 2.3, "centre_eV": -3.63, "lower_mark_eV": -8.5, "upper_mark_eV": -0.8}}, "states_at_the_fermi_level_per_eV_per_atom": 0.21, "mean_states_per_eV_per_atom_in_ranges_from_the_fermi_level": {"−1.5 to 0 eV": 0.33, "−0.3 to 0 eV": 0.24, "0 to 0.3 eV": 0.22, "0 to 1.5 eV": 0.28}, "shares_at_the_fermi_level_percent": {"Ga 4p": 62, "Ca 3d": 16, "Ga 4s": 14, "Au 5d": 3, "the rest": 6}, "states_at_the_fermi_level_per_eV_per_atom_of_its_element": {"Ca 3d": 0.16, "Au 5d": 0.057, "Ga 4s": 0.04, "Ga 4p": 0.18}}, "structure": {"cell": {"a": 4.2, "c": 11.185}, "sites": [["Ca", "1a", 0, 0, 0], ["Ca", "1b", 0.5, 0.5, 0.505], ["Au", "1a", 0, 0, 0.6141], ["Ga", "1a", 0, 0, 0.3898], ["Ga", "1b", 0.5, 0.5, 0.1136], ["Ga", "1b", 0.5, 0.5, 0.8929], ["Ga", "2c", 0.5, 0, 0.2507], ["Ga", "2c", 0.5, 0, 0.7555]], "relaxed_in": "r²SCAN", "starting_structure": "a calculated one from the Materials Project"}, "ground_state": {"method": "r²SCAN", "program": "our DFT code", "energy_above_hull_meV_per_atom": 0, "magnetic_order": "none"}, "notes_on_the_results": {"notes": ["Within 1.5 eV of the Fermi level the density of states, per eV and atom and averaged over about 0.1 eV, is highest (0.51) at the upper end of that range. Within 1.5 eV of the Fermi level it is lowest (0.17) at +0.45 eV.", "The remaining notes are on the crystal's structure and ground state.", "Learned potentials relaxed some other structures of this formula and put them higher, and DFT didn't calculate them, so one may still be lower."]}, "run_times": {"this_property": ["Our DFT code, r²SCAN single point with density of states, 2 runs (10 atoms, 324 k-points, 1,536-point k-mesh for the density of states): 28 to 33 s each on 16 vCPUs (AMD EPYC).", "Of these, the runs added for the analysis of the shells (methods run: r²SCAN) used 7.5 vCPU-minutes.", "Of these, the runs added for the analysis of the Fermi level (methods run: r²SCAN) used 8.8 vCPU-minutes.", "A calculation may also rest on runs that weren't added for it."]}}